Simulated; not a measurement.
{"step": "IrCp(CO)2* → Ir(cyclo[CCHCHCHCH])(CO)2* + H*", "covered_by": "O*, 12 in the cell, or 7.4 a nm²", "abbreviations": {"Cp": "cyclopentadienyl, C5H5"}, "face": "Ir(111)", "about": "Part of a network of reactions for the thermal atomic layer deposition of Ir on itself. The slab was cut from the crystal at rev-vdW-DF2's lattice (a = 3.859 Å), and is 11.1 Å thick, with its lowest 67% of atoms held. In rev-vdW-DF2's tests of this slab with Cl, CO and an adatom, a finer k-mesh than the energies' moved an energy of adsorption by up to 0.02 eV (1.0%), a wider cell (where the site was the same) by 0.05 eV (2.3%), and more held layers by 0.06 eV (2.9%), where the percentages are of those energies' mean size.", "method": "Plane-wave PAW DFT in our DFT code. rev-vdW-DF2 made the structures and vibrations, from starts that learned potentials proposed, and r²SCAN+rVV10, optB88-vdW and RPBE are single points on those structures. optB88-vdW is close kin to rev-vdW-DF2, so their agreement shows little. RPBE has no dispersion, so it binds large fragments too weakly, to the slab and to each other. A star marks what is adsorbed. Energies are electronic, with no zero-point energy unless they say so. PET-MAD ran with D3 dispersion. The slab is Ir150, with its lowest 100 atoms held, in a cell of 1.61 nm² by 30 Å, with a dipole correction. Its k-mesh is 2×2 shifted for structures and 3×3 shifted for energies, which are extrapolated from a Gaussian smearing of 0.2 eV. Each energy had a search for lower electronic states. rev-vdW-DF2's also tested for a magnet, and the other methods have spin only where it found one. In a bond or a structure the slab's atoms are marked (s) and the layer's (l), and z is from the slab's highest atom under the layer alone. Atoms count as bonded within 1.22 times the sum of their covalent radii plus 0.1 Å, and hollows of different stacking aren't told apart. Wavenumbers are with the slab held still, so by the reduced mass the stretch of a bond to one of its atoms is too low, by up to about half where that atom is much the lighter. The layer is held still too, so the stretch of a heavy atom's bond to one of its light atoms can be several times too low. The layer's copies are spectators, and whatever the equation names is added to them. Every structure has that same count, which stay whole on the slab but are arranged anew, and its energy is taken against the layer alone, as its own search arranged it, which needn't be the lowest way. What is added can squeeze the spectators into the rest of a small cell, which can cost more than on a wide face at this coverage. Only a metal atom that is added, bare or in a complex, may bond to spectators, and not if one of its ligands is their like. Any other bond to one counts as another species, and so as another step. Whether such a layer would form, or last at a process's temperature, isn't tested here. Each reactant and product is at its lowest found, in a cell of its own with the whole layer. But IrCp(CO)2* was sought by landing the free molecule, so a lower form may lie behind a barrier. A path may pass through such a form, and the values still count from the given one.", "the_layer_alone_in_rev-vdW-DF2": {"copies_by_their_bonds": {"O to 3 Ir": 12}}, "search": "The learned potential PET-MAD began 18 scans and 40 guesses with the bonds half made, tried tops in 80 further arrangements of the spectators, and refined the lowest. Another search began from a low pose of IrCp(CO)2* that DFT had relaxed, and DFT also tried pulling that apart. DFT tried only the lowest few paths, and a lower one may exist. Moves between sites, of the spectators too, are taken to be faster than the step.", "known_errors": ["Against 15 barriers of small molecules on Ru, Rh, Ir and NiAl, derived from measurements (three are those of functionals that match molecular beams, one of them RPBE), the mean absolute error was 0.41 eV (46% of the mean size) in rev-vdW-DF2, 0.50 (55%) in r²SCAN+rVV10, 0.35 (39%) in optB88-vdW and 0.16 (18%) in RPBE. On average rev-vdW-DF2 put the 7 from the gas 0.56 eV (77%) too low, the 5 splittings on the surface 0.29 eV (31%) too low and the 3 recombinations 0.28 eV (22%) too high. In rev-vdW-DF2, 29 differences between them of over 0.2 eV (0.87 on average) were 58% off, and 86% had the right sign. So rev-vdW-DF2 missed our pass mark (0.2 eV and 25%, with differences under 50% off and 85% right in sign). RPBE met it. Trends between faces are barely tested. No measured case had a halogen, a precursor or a large ligand, or was on Mo or a silicide.", "In all 26 whole reactions that were checked against tabulated enthalpies (of metal halides, carbonyls and RuO₄), all four methods put the way from the gaseous precursor to the film too far uphill, by a mean 1.6 to 1.9 eV a molecule (47% to 57% of the mean size). Their spread doesn't show this error, and how it's shared among the steps is unknown.", "That check is of clean faces. Among spectators only two values were checked, water's binding among O on Ru and CO's barrier to burning among O on Rh (with 0.44 of a layer, against the measured 0.5), and the mean absolute error was 0.18 eV (20% of the mean size) in rev-vdW-DF2, 0.33 (37%) in r²SCAN+rVV10, 0.18 (21%) in optB88-vdW and 0.27 (30%) in RPBE. These are too few for a pass.", "A lower arrangement may exist. A fragment that is no step's reactant has seldom had such a start.", "Of 161 random states and tops on covered faces, a search twice as long from another seed found one lower by over 0.1 eV for 29 (18%), by 1.12 eV at most, and only a higher one for 25. It found one for 1 of the 2 that had none.", "In 14 random cases with no spin in the narrower cells, VASP's r²SCAN+rVV10 gave the saddles' heights over their two ends within 0.008 eV of this program's on average (1.0% of their mean size), and 0.04 eV at worst."], "outcome": "The top is a saddle that was converged on DFT's forces, with a negative curvature along its mode. DFT relaxations from its two sides gave the structures before and after it. Those could stop at 0.05 eV/Å, so either may be a shelf and no true minimum.", "top_above_the_reactants_eV": {"covered": {"rev-vdW-DF2": 1.58, "r²SCAN+rVV10": 1.55, "optB88-vdW": 1.72, "RPBE": 2.06, "range": "0.51 eV, 30% of their mean size (0.17 eV without RPBE)"}, "clean": {"rev-vdW-DF2": 0.69, "r²SCAN+rVV10": 0.62, "optB88-vdW": 0.8, "RPBE": 0.69}}, "top_above_the_free_molecule_eV": {"covered": {"rev-vdW-DF2": -0.75, "r²SCAN+rVV10": -1.33, "optB88-vdW": -0.57, "RPBE": 1.8, "range": "3.13 eV, 281% of their mean size (0.76 eV without RPBE)", "signs": "differ, but only by RPBE's"}, "clean": {"rev-vdW-DF2": -2.86, "r²SCAN+rVV10": -3.46, "optB88-vdW": -2.65, "RPBE": -0.68}}, "rise_of_the_top_from_the_clean_face_eV": {"rev-vdW-DF2": 2.11, "r²SCAN+rVV10": 2.13, "optB88-vdW": 2.08, "RPBE": 2.48, "range": "0.40 eV, 18% of their mean size (0.05 eV without RPBE)", "signs": "agree"}, "entrance": "PET-MAD pressed the molecule through the layer onto the slab and lifted it off in several ways, and DFT relaxed only the highest point of the lowest one or two, with the height of its centre held and springs that keep its bonds from stretching far, which can raise it. A point whose layer then moved by over 0.8 Å is passed over, so the easiest way in may be lower. It lay 3.0 Å from the slab, and at -0.48 eV against the free molecule in rev-vdW-DF2. So no clear barrier over the gas was seen, but the potential may hide one further in.", "rates": {"about": "By transition-state theory, at kT/h over the highest in free energy of the top and the two sides, with no tunnelling, diffusion or count of equivalent paths. Where two fragments meet, a constant is per site, and is to be multiplied by both coverages. The adsorbate's atoms vibrate harmonically on a rigid slab, with imaginary modes and those under 50 cm⁻¹ raised to that, which understates the entropy of what is loosely bound. They leave out the layer's own vibrations and the entropy of its arrangements. The products apart have no energy here, so no rise to them is counted.", "°C": [200, 300, 400], "forward": {"rev-vdW-DF2_zero_point_change_to_the_top_eV": -0.23, "rev-vdW-DF2_prefactor_over_the_top_at_300_°C_per_s": "2.3e+12", "log10_rate_constant_per_s": {"rev-vdW-DF2": [-2.1, 0.5, 2.4], "r²SCAN+rVV10": [-1.8, 0.8, 2.6], "optB88-vdW": [-3.6, -0.7, 1.3], "RPBE": [-7.2, -3.7, -1.2], "range": [5.4, 4.5, 3.8], "range_without_RPBE": [1.8, 1.5, 1.3]}}, "from_the_gas": {"about": "Of an ideal gas that is trapped at every collision, and then either leaves or takes this step, on 15 sites a nm². It assumes a free way to where the path begins, which may be a ready hole in the layer, so the real chance may be orders of magnitude lower.", "collisions_per_site_and_s_at_10_Pa": [4600.0, 4100.0, 3800.0], "log10_chance_per_collision_if_the_way_in_is_free": {"rev-vdW-DF2": [0.0, 0.0, -0.1], "r²SCAN+rVV10": [0.0, 0.0, 0.0], "optB88-vdW": [0.0, -0.3, -0.8], "RPBE": [-24.0, -20.8, -18.5], "range": [24.0, 20.8, 18.5], "range_without_RPBE": [0.0, 0.3, 0.8]}}}, "in_rev-vdW-DF2": {"apart": {"IrCp(CO)2*": "Ir to 3 Ir; C to 1 Ir (×2)"}, "along_the_path": {"before": {"eV_against_the_top_on_the_structures_mesh": -0.87, "parting_C8–H9_Å": 1.11, "bonded": "Ir to 3 Ir; C to 1 Ir (×4)"}, "top": {"eV_against_the_top_on_the_structures_mesh": 0.0, "parting_C8–H9_Å": 1.6, "bonded": "Ir to 3 Ir; C to 1 Ir (×4); H to 1 Ir"}, "after": {"eV_against_the_top_on_the_structures_mesh": -0.26, "parting_C8–H9_Å": 2.54, "bonded": "Ir to 3 Ir; C to 1 Ir (×4); H to 3 Ir"}}, "at_the_top": {"bonds_to_the_slab_Å": {"Ir1–Ir(s)": [2.52, 2.72, 2.79], "C6–Ir(s)": [2.17], "C8–Ir(s)": [2.02], "H9–Ir(s)": [1.64], "C12–Ir(s)": [2.06], "C14–Ir(s)": [1.98]}, "own_bonds_Å": {"Ir1–C2": 2.15, "Ir1–C4": 2.28, "C2–C4": 1.44, "C4–C6": 1.52, "C6–C8": 1.49, "Ir1–C10": 2.25, "C2–C10": 1.46, "C8–C10": 1.44, "Ir1–C12": 2.01, "C12–O13": 1.18, "Ir1–C14": 2.14, "C14–O15": 1.17}, "bader_charge_e": -0.05, "bader_charges_e": {"Ir1": 0.41, "C2": -0.1, "C4": -0.08, "C6": -0.1, "C8": -0.13, "C10": -0.1, "C12": 0.84, "O13": -1.05, "C14": 0.86, "O15": -1.05}, "work_function_eV": {"the_layer_alone": 6.26, "with_it": 5.52}, "wavenumbers_cm-1": "698i 69 72 84 90 145 152 190 215 227 247 293 313 321 356 393 399 412 445 457 473 539 572 759 786 795 831 867 884 940 968 1016 1038 1113 1172 1253 1303 1335 1825 1848 1968 2899 3106 3115 3130", "to_the_nearest_spectators_Å": ["H9–O(l) 2.66", "C12–O(l) 3.06", "C14–O(l) 3.10"], "structure_Å": "Ir1 0.00 0.00 2.03; C2 -1.17 -0.63 3.72; H3 -0.76 -0.39 4.70; C4 -0.97 -1.84 2.97; H5 -0.34 -2.66 3.31; C6 -2.14 -2.02 2.03; H7 -2.89 -2.73 2.44; C8 -2.63 -0.63 1.89; H9 -4.19 -0.33 1.66; C10 -2.05 0.20 2.92; H11 -2.37 1.21 3.16; C12 1.96 -0.47 2.11; O13 2.76 -0.71 2.93; C14 0.36 2.10 2.12; O15 0.43 2.80 3.06; Ir(s) 0.44 2.01 0.15; Ir(s) 1.83 -0.34 0.05; Ir(s) -0.93 -0.32 -0.28; Ir(s) -2.22 -2.65 -0.05; Ir(s) -3.59 -0.30 0.14; O(l) -6.36 1.17 1.25; O(l) 1.76 -3.40 1.23; O(l) -2.27 3.51 1.26"}}, "notes": ["IrCp(CO)2* is bound differently on the clean face (Ir to 3 Ir; C to 1 Ir (×5)), so the two faces' values are of unlike states.", "The two faces' tops are bound in unlike ways, so their difference includes a change of path."], "doubts": ["Some of these results are doubtful; see the notes after them."], "notes_on_the_results": {"doubts": ["IrCp(CO)2* on the clean face has a ring that lies on the slab, and holds its Ir by only one carbon, so it's well on the way to splitting."]}, "run_times": ["a search for a fragment's layers with the learned potential PET-MAD (179 atoms): 2,130 s on 16 vCPUs (AMD EPYC).", "anneals by molecular dynamics, and relaxations with a learned potential, and not DFT (162 atoms): 146 s on one shared H100.", "relaxations with a learned potential, and not DFT (162 atoms): 1 s on one shared H100.", "rev-vdW-DF2 relaxation of a slab in our DFT code, 4 runs (162 atoms): 179 to 242 s each on 16 vCPUs (AMD EPYC).", "a run of our DFT code that needed more memory, 3 runs (162 to 177 atoms): 199 to 470 s each on 16 vCPUs (AMD EPYC, Intel Xeon).", "rev-vdW-DF2 single point on a slab in our DFT code, with a search for lower electronic states, 3 runs (162 to 177 atoms): 805 to 1,369 s each on 32 vCPUs (Intel Xeon).", "a search for a fragment's poses with the learned potential PET-MAD (165 atoms): 2,507 s on 16 vCPUs (AMD EPYC).", "a search for a step's saddles with the learned potential PET-MAD, 3 runs (165 to 177 atoms): 1,190 to 4,763 s each on 16 vCPUs (AMD EPYC, Intel Xeon).", "a search for a fragment's poses among spectators with the learned potential PET-MAD (177 atoms): 2,123 s on 16 vCPUs (Intel Xeon).", "rev-vdW-DF2 search for a saddle and its ends in our DFT code, with the learned potential PET-MAD choosing the steps, 3 runs (177 atoms): 2,986 to 6,976 s each on 16 vCPUs (AMD EPYC, Intel Xeon).", "r²SCAN+rVV10 single point on a slab in our DFT code, with a search for lower electronic states, 2 runs (162 to 177 atoms): 582 to 1,261 s each on 16 vCPUs (AMD EPYC, Intel Xeon).", "optB88-vdW single point on a slab in our DFT code, with a search for lower electronic states, 2 runs (162 to 177 atoms): 315 to 381 s each on 16 vCPUs (AMD EPYC).", "RPBE single point on a slab in our DFT code, with a search for lower electronic states, 2 runs (162 to 177 atoms): 204 to 302 s each on 16 vCPUs (Intel Xeon).", "rev-vdW-DF2 single point on a slab in our DFT code, with a search for lower electronic states (162 atoms): 308 s on 16 vCPUs (Intel Xeon).", "rev-vdW-DF2 force constants of an adsorbate by finite differences in our DFT code, 3 runs (177 atoms): 2,609 to 6,009 s each on 16 vCPUs (AMD EPYC, Intel Xeon)."]}